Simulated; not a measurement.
{"title": "Hf dissolved in orthorhombic MoN", "series": ["Guests in orthorhombic MoN, on the Mo site", "Hf in conducting nitrides, on a metal's site"], "method": "Plane-wave PAW DFT in our DFT code, in a neutral periodic cell of the ideal crystal, of fixed size, at 0 K, with no zero-point energy or spin–orbit coupling. The learned potential PET-OMat-S 1.0 proposed starting structures, and gives none of the values. r²SCAN relaxed them with quicker settings: a 2×2×2 k-mesh, a smearing of 0.2 eV, coarser grids, larger cores for a host's late metals, and plane waves that fade out around 390 eV. r²SCAN's energies are single points at those structures, on a 7×7×6 mesh (interpolated from a coarser one) with that cutoff at 510 eV and a search for lower electronic and magnetic states, and are extrapolated from a smearing of 0.1 eV to none. PBEsol, RPBE and optB86b-vdW gave single points on the coarse mesh, with spin only where r²SCAN has moments and with those structures stretched to each one's own lattice, and take r²SCAN's correction for the mesh.", "definitions": "A solution energy is that of putting one guest atom in the crystal, and is positive where that costs energy. The guest comes from hexagonal close-packed Hf. A removed host atom goes to a reservoir at either of two limits. Each is where the host meets that pure element (body-centred cubic Mo; N₂ gas) or, if that comes first, where the other element's vacancies cost nothing. Each method has its own limits, which are named as in r²SCAN. These are outer bounds, which ignore antisites, the host's other compounds and any that the guest would form. A relaxation volume is by how much the defect would swell the crystal at a fixed shape (which the bulk modulus also assumes), from the cell's pressure. The strain energy is roughly what that swelling would take off the solution energy, and hasn't been taken off. A route's highest saddle includes the making of any vacancy, and so is its activation energy in equilibrium, along its easiest direction. Routes and sites that aren't listed aren't compared, and may be lower.", "known_errors": "These solution energies haven't been checked against measurements. In compounds, activation energies were on average 51% off the measured ones, and 9 of 10 were too high. That misses our mark for the values. In tests, a final mesh 1.6 times as dense moved 9 solution energies by 0.03 eV on average (0.9% of their size, and 0.06 eV at most). Cells of twice the size moved 15 solution energies by 0.05 eV on average (1.4% of their size, and 0.19 eV at most). VASP in our DFT code's place moved 9 solution energies by 0.01 eV on average (0.3% of their size, and 0.03 eV at most).", "doubts": ["Some of these results are doubtful; see the notes after them."], "host": {"name": "orthorhombic MoN", "structure": "MnP type, a distortion of the NiAs stacking, as a model of the hexagonal δ phase, which is unstable at 0 K in r²SCAN", "space_group": "Pnma (62)", "r²SCAN lattice constants, Å": [5.619, 2.854, 5.016], "r²SCAN bulk modulus, GPa": 355, "supercell": "96 sites, at least 10.24 Å from their images", "formation energy, eV per atom": {"r²SCAN": -0.51, "PBEsol": -0.61, "RPBE": -0.22, "optB86b-vdW": -0.59}, "r²SCAN mean Bader charges, e": {"Mo": 1.48, "N": -1.48}, "r²SCAN chemical potentials, in eV from the pure elements'": {"Mo-rich": {"Mo": 0.0, "N": -1.03}, "N-rich": {"Mo": -1.03, "N": 0.0}}}, "sites": {"on the Mo site": {"solution energy, eV": {"against pure Mo": {"r²SCAN": -1.94, "PBEsol": -2.02, "RPBE": -1.88, "optB86b-vdW": -2.03}, "Mo-rich": {"r²SCAN": -1.94, "PBEsol": -2.02, "RPBE": -1.88, "optB86b-vdW": -2.03}, "N-rich": {"r²SCAN": -2.97, "PBEsol": -3.09, "RPBE": -2.32, "optB86b-vdW": -3.11}}, "agreement": "r²SCAN, PBEsol, RPBE and optB86b-vdW put its value against pure Mo from -2.03 to -1.88 eV, a spread of 8% of r²SCAN's value.", "in r²SCAN": {"guest's nearest atoms' distances, Å": {"N": [2.18, 2.18, 2.22, 2.22, 2.22, 2.23], "Mo": [2.77, 2.77, 2.82, 2.83]}, "guest's Bader charge, e": 2.07, "guest's Bader volume, Å³": 10.0, "guest's moment, μB": 0.0, "relaxation volume, Å³": 2.8, "those distances in the perfect crystal, Å": {"N": [2.15, 2.18, 2.18, 2.18, 2.18, 2.22], "Mo": [2.65, 2.65]}, "guest's distance from the site, Å": 0.08, "largest move of a host atom, Å": 0.08, "strain energy of the fixed cell, eV": 0.01, "atoms around the guest (x y z from it, Å)": "N 1.35 1.45 -0.91; N 1.35 -1.45 -0.91; N -1.48 1.44 0.80; N -1.48 -1.44 0.80; N 1.54 0.00 1.60; N -1.34 0.00 -1.78; Mo 0.03 1.41 2.38; Mo 0.03 -1.41 2.38; Mo -2.81 0.00 -0.21; Mo 2.82 0.00 -0.19; Mo 0.01 -2.93 0.11; Mo 0.01 2.93 0.10; Mo 0.04 -1.49 -2.72; Mo 0.04 1.49 -2.72"}}}, "compared": {"Mo-rich": {"each route's highest saddle over the guest on its lowest site, eV": {"by Mo vacancies": {"r²SCAN": 3.5, "PBEsol": 3.99, "RPBE": 2.98, "optB86b-vdW": 3.86}}}, "N-rich": {"each route's highest saddle over the guest on its lowest site, or in a pair with a vacancy where that lies lower, eV": {"by Mo vacancies": {"r²SCAN": 3.13, "PBEsol": 3.26, "RPBE": 2.94, "optB86b-vdW": 3.18}}, "such a pair's depth under the lowest site, with its vacancy paid for and with no clusters, eV": {"on Mo sites": {"r²SCAN": 0.66, "PBEsol": 0.34, "RPBE": 0.4, "optB86b-vdW": 0.4}}}}, "notes_on_the_results": {"doubts": ["With the quicker settings the perfect supercell distorts by itself, and gains 0.07 eV. Its defects may distort it differently, so their energies are uncertain by about that much.", "The route by Mo vacancies has doubts, which its own record lists."]}, "run_times": ["r²SCAN relaxation of the perfect supercell, in our DFT code (96 atoms): 48 s on 16 vCPUs (AMD EPYC).", "r²SCAN single points at the full cutoff, on the fine mesh with a search for lower electronic states, and on the coarse mesh, in our DFT code (96 atoms): 607 s on 16 vCPUs (AMD EPYC).", "single points in PBEsol, RPBE, optB86b-vdW, in our DFT code (96 atoms): 63 s on 8 vCPUs (AMD EPYC).", "relaxations of a reference crystal or molecule in each functional, in our DFT code, 8 runs (1 to 8 atoms): 6 to 66 s each on 8 vCPUs (AMD EPYC).", "a search for single sites' forms with the learned potential PET-OMat-S 1.0, which only proposes structures (96 atoms): 61 s on 4 vCPUs (AMD EPYC).", "r²SCAN relaxations of one site, in our DFT code (96 atoms): 206 s on 8 vCPUs (Intel Xeon Platinum 8259CL).", "r²SCAN single points at the full cutoff, on the fine mesh with a search for lower electronic states, and on the coarse mesh, in our DFT code (96 atoms): 39 s on one H100.", "single points in PBEsol, RPBE, optB86b-vdW, in our DFT code (96 atoms): 18 s on one H100."]}